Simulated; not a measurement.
{"formula": "Ba6Al4(B6O13)(B6O14)(BO3)2", "space_group": "P-1", "property": "the gap in a hybrid made for molecules, with unscreened exchange at long range", "method": {"name": "a long-range corrected hybrid, starting from the crystal as relaxed in r²SCAN", "program": "dft", "settings": {"hybrid": "LC-wPBE"}, "run_in": "LC-ωPBE", "as_run": ["The DFT code calculated the crystal as relaxed in r²SCAN, with no atom moved, in LC-ωPBE, which has no exact exchange at short range and 100% at long range, on PBE."], "in_general": "CAM-B3LYP (Yanai et al., 2004) and LC-ωPBE (Vydrov and Scuseria, 2006) lack a crystal's screening. Spin–orbit coupling and zero-point motion are left out. Allowing for those, in our tests CAM-B3LYP's gaps were 1 to 3 eV too wide in semiconductors and main-group oxides, and LC-ωPBE's 4 to 5, reaching 5 and 7 with partly filled d shells. CAM-B3LYP was within about 1 eV in alkali halides and alkaline-earth fluorides. The DFT code gives the levels and the moments. Our own scripts find the band edges, taking levels between the k-mesh's points from a like hybrid of shorter range."}, "notes": ["The DFT code calculated the crystal as relaxed in r²SCAN, with no atom moved, in LC-ωPBE, which has no exact exchange at short range and 100% at long range, on PBE."], "values": {"band_gap_by_LC-ωPBE_in_eV": 11.84}, "structure": {"cell": {"a": 7.025, "b": 13.926, "c": 14.756, "alpha": 86.63, "beta": 89.01, "gamma": 83.52}, "sites": [["Ba", "2i", 0.0434, 0.1458, 0.243], ["Ba", "2i", 0.0521, 0.6397, 0.242], ["Ba", "2i", 0.2097, 0.9046, 0.4536], ["Ba", "2i", 0.2162, 0.4083, 0.4529], ["Ba", "2i", 0.4271, 0.8863, 0.1751], ["Ba", "2i", 0.438, 0.3908, 0.1716], ["Al", "2i", 0.0503, 0.5923, 0.9662], ["Al", "2i", 0.0616, 0.1788, 0.9576], ["Al", "2i", 0.281, 0.6422, 0.627], ["Al", "2i", 0.288, 0.1408, 0.6279], ["B", "2i", -0.0019, 0.6094, 0.7705], ["B", "2i", 0.0096, 0.1152, 0.7738], ["B", "2i", 0.1562, 0.6714, 0.4452], ["B", "2i", 0.16, 0.1696, 0.447], ["B", "2i", 0.2302, 0.3666, 0.9333], ["B", "2i", 0.2541, 0.862, 0.9246], ["B", "2i", 0.4139, 0.4459, 0.6482], ["B", "2i", 0.4189, 0.1178, 0.0348], ["B", "2i", 0.4252, 0.6256, 0.0351], ["B", "2i", 0.4273, 0.9446, 0.6485], ["B", "2i", 0.4288, 0.7238, 0.3392], ["B", "2i", 0.429, 0.227, 0.339], ["B", "2i", 0.4746, 0.373, 0.8033], ["B", "2i", 0.4972, 0.1267, 0.1995], ["O", "2i", 0.0463, 0.3658, 0.1408], ["O", "2i", 0.0475, 0.8447, 0.143], ["O", "2i", 0.07, 0.8566, 0.947], ["O", "2i", 0.0699, 0.5941, 0.4249], ["O", "2i", 0.0786, 0.0921, 0.4226], ["O", "2i", 0.0797, 0.303, 0.9643], ["O", "2i", 0.0938, 0.9489, 0.2615], ["O", "2i", 0.1087, 0.4495, 0.2709], ["O", "2i", 0.117, 0.4607, 0.9501], ["O", "2i", 0.1441, 0.655, 0.7269], ["O", "2i", 0.1655, 0.1519, 0.7315], ["O", "2i", 0.1634, 0.1963, 0.5356], ["O", "2i", 0.1719, 0.7016, 0.5319], ["O", "2i", 0.227, 0.729, 0.3738], ["O", "2i", 0.2337, 0.2309, 0.3798], ["O", "2i", 0.2873, 0.6253, 0.9725], ["O", "2i", 0.2947, 0.1172, 0.9662], ["O", "2i", 0.2919, 0.3504, 0.8413], ["O", "2i", 0.3101, 0.8588, 0.8356], ["O", "2i", 0.3425, 0.5225, 0.593], ["O", "2i", 0.3514, 0.0209, 0.5947], ["O", "2i", 0.3724, 0.1033, 0.1245], ["O", "2i", 0.3953, 0.5989, 0.1253], ["O", "2i", 0.3912, 0.8717, 0.9898], ["O", "2i", 0.3981, 0.3504, 0.9942], ["O", "2i", 0.4062, 0.2103, 0.2412], ["O", "2i", 0.4203, 0.707, 0.2416], ["O", "2i", 0.4436, 0.8539, 0.6162], ["O", "2i", 0.4511, 0.3569, 0.6123], ["O", "2i", 0.4465, 0.4587, 0.7379], ["O", "2i", 0.4863, 0.9581, 0.7353], ["O", "2i", 0.495, 0.8162, 0.3526], ["O", "2i", 0.4997, 0.6816, 0.6516]], "relaxed_in": "r²SCAN", "starting_structure": "a measured one from the Crystallography Open Database"}, "notes_on_the_results": {"notes": ["Band gap (LC-ωPBE): 11.84 eV, direct, at Γ. r²SCAN's own gap is 5.14 eV, and direct."]}, "run_times": {"this_calculation": ["LC-ωPBE single point (114 atoms, 3 k-points): 16 min on 32 vCPUs (Intel Xeon).", "The DFT code, double-range-separated hybrid single point with band energies (114 atoms, 3 k-points, bands at 7 k-points): 22 min on 32 vCPUs (AMD EPYC).", "Together these used 20 vCPU-hours."]}}